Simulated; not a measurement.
{"formula": "NbFe8Al3", "space_group": "P3m1", "property": "orbital make-up of the electronic states", "method": {"name": "r²SCAN, with Löwdin's projections of the states", "program": "our DFT code", "known_error": "In our tests on 61 crystals, our DFT code and VASP agreed within 0.05 eV on a centre and 1 point on a share nine times in ten, but another choice of orbitals often changes a share by 10 to 60% of itself, and typically moves a centre by 0.1 eV, or by 0.3 for an early metal's d and 0.7 for a metal's p."}, "notes": ["Our DFT code projects the states on free atoms' orbitals, made orthogonal by Löwdin's method, and our own script averages over energy, so counts and shares are approximate.", "A shell's centre is the mean energy of the middle 80% of its filled states, over all its element's atoms, and its marks are the means around their 10% and 90% points. Its count includes its share of the bonds, so a formally empty shell has one too.", "Energies are from the Fermi level, and states are counted down to −12 eV, or −17 for Nb 4d and Al 3p. A shell may have gaps between its marks, so its centre is a mean and needn't be a level. Weight in a distant band can pull a mark far out, and the centre too.", "Densities of states are of both spins, and are converged to about 5%, except beside narrow peaks and in dips. Those at the Fermi level are averaged over about 0.1 eV, so beside a steep edge they take in its tail.", "The rest of the states lies in shells that aren't named, such as most elements' outer s, or in no orbital, as between the atoms. Most metals' empty p shells aren't projected on, so their neighbours' counts and shares take in part of that weight.", "The remaining notes are on the crystal's structure and ground state.", "r²SCAN puts the magnetic metals Cr, Fe and Co too low in energy beside many of their compounds, so one that has been made can seem unstable, most of all where that element is among its competing phases.", "r²SCAN can give a metal moments that are too large, or that the real one lacks, and can choose the wrong order."], "structure": {"cell": {"a": 4.801, "c": 7.77}, "sites": [["Nb", "1a", 0, 0, 0], ["Fe", "1b", "1/3", "2/3", 0.065], ["Fe", "1b", "1/3", "2/3", 0.567], ["Fe", "3d", 0.165, 0.835, 0.3162], ["Fe", "3d", 0.5021, 0.4979, 0.8136], ["Al", "1a", 0, 0, 0.6222], ["Al", "1c", "2/3", "1/3", 0.1291], ["Al", "1c", "2/3", "1/3", 0.5045]], "relaxed_in": "r²SCAN", "starting_structure": "a calculated one from the Alexandria database"}, "values": {"filled_shells": {"Nb 4d": {"electrons_per_atom": 4.4, "centre_eV": -2.63, "lower_mark_eV": -5.1, "upper_mark_eV": -0.7}, "Fe 3d": {"electrons_per_atom": 6.8, "centre_eV": -2.46, "lower_mark_eV": -4.5, "upper_mark_eV": -0.7}, "Al 3p": {"electrons_per_atom": 2.5, "centre_eV": -3.81, "lower_mark_eV": -6.9, "upper_mark_eV": -1.0}}, "states_at_the_fermi_level_per_eV_per_atom": 0.56, "mean_states_per_eV_per_atom_in_ranges_from_the_fermi_level": {"−1.5 to 0 eV": 1.04, "−0.3 to 0 eV": 0.65, "0 to 0.3 eV": 0.6, "0 to 1.5 eV": 0.64}, "shares_at_the_fermi_level_percent": {"Fe 3d": 69, "Al 3p": 10, "Nb 4d": 9, "the rest": 12}, "states_at_the_fermi_level_per_eV_per_atom_of_its_element": {"Nb 4d": 0.62, "Fe 3d": 0.58, "Al 3p": 0.22}}, "ground_state": {"method": "r²SCAN", "program": "our DFT code", "energy_above_hull_meV_per_atom": 125, "magnetic_order": "ferrimagnetic"}, "notes_on_the_results": {"notes": ["Within 1.5 eV of the Fermi level the density of states, per eV and atom and averaged over about 0.1 eV, is highest (1.48) at the lower end of that range. Within 1.5 eV of the Fermi level it is lowest (0.53) at +0.75 eV."]}, "run_times": {"this_property": ["Our DFT code, r²SCAN single point with density of states (12 atoms, 405 k-points, 2,304-point k-mesh for the density of states, spin-polarised): 63 s on 16 vCPUs (AMD EPYC)."]}}